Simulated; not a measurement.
{"series": "On surfaces of HfF₄, a metal atom takes 3 OCH₃ in exchange for the surface's halide", "what_changes": "the face or the site", "about": "These values are gathered from the members' own records, and the series may have further members that aren't given here. A pair of members is compared in the methods that have both. The methods disagree on it if two put it in opposite orders, each by more than any stated margin, and it's otherwise too close to tell if one is within that margin. Signs are counted likewise. A percentage is null where the mean size is within the margin. Agreement between methods doesn't show that they're right.", "quantities": [{"quantity": "the energy to take up the last ligand from its acid, in eV", "methods_and_checks": ["A model of a step in thermal atomic layer etching. Materials and reagents are varied systematically, so this pair needn't be a known or workable etch. Each value is the energy of its equation's right side less the left, so a large positive one is a very unfavourable step. What isn't in square brackets is a gas. Each gas is the one written molecule, though some would condense or form dimers, as those of Al and Ga do strongly. Plane-wave PAW DFT, with no zero-point terms. Learned potentials proposed the structures, r²SCAN+rVV10 converged them, and any other method is a single point on those. RPBE has no dispersion term, so can put a state that dispersion binds, as it does a large adsorbed molecule, far too high. This sort missed our check against the temperatures at which chlorosilanes and TiCl₄ begin to etch fluoride powders, which tests only an order. Over 17 cases, the energy of an atom's whole removal from one flat face in r²SCAN+rVV10 put 28 of 38 like pairs (74%) in the measured order, where the mark was 75% and chance gives 50%. Those cases rest on seven slabs, and no other ligand or sort of surface was tested. With two or more ligands on the atom, one search alone can miss a far lower form. "], "members": [{"member": "HfF₄(-111)", "note": "[Hf with 2 OCH₃] + CH₃OH → [Hf with 3 OCH₃] + HF. This slab ends otherwise than ZrF₄'s of the same face, with two terminal F on the site for one, so their difference isn't the element's.", "r²SCAN+rVV10": 0.29, "HSE06-D3(BJ)": 0.23, "rev-vdW-DF2": 0.26, "RPBE": 0.45, "ωB97M-V": 0.27}, {"member": "HfF₄(100)", "note": "[Hf with 2 OCH₃] + CH₃OH → [Hf with 3 OCH₃] + HF. By a learned potential, the surface with 3 OCH₃ on its Hf atom and 3 F fewer is metastable by about 0.3 eV.", "r²SCAN+rVV10": 0.41, "HSE06-D3(BJ)": 0.43, "rev-vdW-DF2": 0.44, "RPBE": 0.94, "ωB97M-V": 0.37}, {"member": "HfF₄(100) with one added HfF₄ unit", "note": "[Hf with 2 OCH₃] + CH₃OH → [Hf with 3 OCH₃] + HF. It starts from a rebuilt surface, 0.09 eV below the prepared one in r²SCAN+rVV10, in which the Hf atom has 6 F as neighbours. HSE06-D3(BJ), rev-vdW-DF2 and above all RPBE put the prepared surface below the rebuilt one, which shifts their values wherever only one side is rebuilt. With 3 OCH₃, the Hf atom has moved 2.9 Å from its place in the rebuilt surface.", "r²SCAN+rVV10": 0.1, "HSE06-D3(BJ)": -0.17, "rev-vdW-DF2": -0.23, "RPBE": -0.53, "ωB97M-V": 0.1}, {"member": "amorphous HfF₄", "note": "[Hf with 2 OCH₃] + CH₃OH → [Hf with 3 OCH₃] + HF. Its own record lists a doubt.", "r²SCAN+rVV10": 0.31, "HSE06-D3(BJ)": 0.24, "rev-vdW-DF2": 0.27, "RPBE": 0.51, "ωB97M-V": 0.29}], "agreement": {"margin": 0.03, "all methods but RPBE": {"on_each_member's_sign": {"agree": 3, "disagree": 1}, "on_each_pair's_order": {"agree": 5, "disagree": 0, "too_close_to_tell": 1}}, "all methods": {"on_each_member's_sign": {"agree": 3, "disagree": 1}, "on_each_pair's_order": {"agree": 5, "disagree": 0, "too_close_to_tell": 1}}, "HSE06-D3(BJ) against r²SCAN+rVV10": {"on_each_member's_sign": {"agree": 3, "disagree": 1}, "on_each_pair's_order": {"agree": 5, "disagree": 0, "too_close_to_tell": 1}, "mean_difference": -0.095, "mean_absolute_difference_as_percent_of_the_mean_size": 37.8, "mean_absolute_difference_in_changes_between_members_as_percent_of_their_mean_size": 92.6}, "rev-vdW-DF2 against r²SCAN+rVV10": {"on_each_member's_sign": {"agree": 3, "disagree": 1}, "on_each_pair's_order": {"agree": 5, "disagree": 0, "too_close_to_tell": 1}, "mean_difference": -0.0925, "mean_absolute_difference_as_percent_of_the_mean_size": 38.7, "mean_absolute_difference_in_changes_between_members_as_percent_of_their_mean_size": 114.7}, "ωB97M-V against r²SCAN+rVV10": {"on_each_member's_sign": {"agree": 4, "disagree": 0}, "on_each_pair's_order": {"agree": 5, "disagree": 0, "too_close_to_tell": 1}, "mean_difference": -0.02, "mean_absolute_difference_as_percent_of_the_mean_size": 7.2, "mean_absolute_difference_in_changes_between_members_as_percent_of_their_mean_size": 12.6}, "RPBE against r²SCAN+rVV10": {"on_each_member's_sign": {"agree": 3, "disagree": 1}, "on_each_pair's_order": {"agree": 5, "disagree": 0, "too_close_to_tell": 1}, "mean_difference": 0.065, "mean_absolute_difference_as_percent_of_the_mean_size": 136.9, "mean_absolute_difference_in_changes_between_members_as_percent_of_their_mean_size": 370.5}}}, {"quantity": "the energy for the atom to leave with its ligands, in eV", "methods_and_checks": ["A model of a step in thermal atomic layer etching. Materials and reagents are varied systematically, so this pair needn't be a known or workable etch. Each value is the energy of its equation's right side less the left, so a large positive one is a very unfavourable step. What isn't in square brackets is a gas. Each gas is the one written molecule, though some would condense or form dimers, as those of Al and Ga do strongly. Plane-wave PAW DFT, with no zero-point terms. Learned potentials proposed the structures, r²SCAN+rVV10 converged them, and any other method is a single point on those. RPBE has no dispersion term, so can put a state that dispersion binds, as it does a large adsorbed molecule, far too high. This sort missed our check against the temperatures at which chlorosilanes and TiCl₄ begin to etch fluoride powders, which tests only an order. Over 17 cases, the energy of an atom's whole removal from one flat face in r²SCAN+rVV10 put 28 of 38 like pairs (74%) in the measured order, where the mark was 75% and chance gives 50%. Those cases rest on seven slabs, and no other ligand or sort of surface was tested. With two or more ligands on the atom, one search alone can miss a far lower form. "], "members": [{"member": "HfF₄(-111)", "note": "[Hf with 3 OCH₃] → [vacancy] + HfF(OCH₃)₃. This slab ends otherwise than ZrF₄'s of the same face, with two terminal F on the site for one, so their difference isn't the element's.", "r²SCAN+rVV10": 3.7, "HSE06-D3(BJ)": 3.52, "rev-vdW-DF2": 3.07, "RPBE": 1.3, "ωB97M-V": 3.65}, {"member": "HfF₄(100)", "note": "[Hf with 3 OCH₃] → [vacancy] + HfF(OCH₃)₃. By a learned potential, the surface with 3 OCH₃ on its Hf atom and 3 F fewer is metastable by about 0.3 eV.", "r²SCAN+rVV10": 4.35, "HSE06-D3(BJ)": 3.83, "rev-vdW-DF2": 3.34, "RPBE": 0.66, "ωB97M-V": 4.4}, {"member": "HfF₄(100) with one added HfF₄ unit", "note": "[Hf with 3 OCH₃] → [vacancy] + HfF(OCH₃)₃. It starts from a rebuilt surface, 0.09 eV below the prepared one in r²SCAN+rVV10, in which the Hf atom has 6 F as neighbours. HSE06-D3(BJ), rev-vdW-DF2 and above all RPBE put the prepared surface below the rebuilt one, which shifts their values wherever only one side is rebuilt. With 3 OCH₃, the Hf atom has moved 2.9 Å from its place in the rebuilt surface.", "r²SCAN+rVV10": 3.3, "HSE06-D3(BJ)": 2.89, "rev-vdW-DF2": 2.62, "RPBE": 0.56, "ωB97M-V": 3.32}, {"member": "amorphous HfF₄", "note": "[Hf with 3 OCH₃] → [vacancy] + HfF(OCH₃)₃. Its own record lists a doubt.", "r²SCAN+rVV10": 3.91, "HSE06-D3(BJ)": 3.62, "rev-vdW-DF2": 3.14, "RPBE": 1.02, "ωB97M-V": 3.95}], "agreement": {"margin": 0.03, "all methods but RPBE": {"on_each_member's_sign": {"agree": 4, "disagree": 0}, "on_each_pair's_order": {"agree": 6, "disagree": 0}}, "all methods": {"on_each_member's_sign": {"agree": 4, "disagree": 0}, "on_each_pair's_order": {"agree": 3, "disagree": 3}}, "HSE06-D3(BJ) against r²SCAN+rVV10": {"on_each_member's_sign": {"agree": 4, "disagree": 0}, "on_each_pair's_order": {"agree": 6, "disagree": 0}, "mean_difference": -0.35, "mean_absolute_difference_as_percent_of_the_mean_size": 9.2, "mean_absolute_difference_in_changes_between_members_as_percent_of_their_mean_size": 33.9}, "rev-vdW-DF2 against r²SCAN+rVV10": {"on_each_member's_sign": {"agree": 4, "disagree": 0}, "on_each_pair's_order": {"agree": 6, "disagree": 0}, "mean_difference": -0.772, "mean_absolute_difference_as_percent_of_the_mean_size": 20.2, "mean_absolute_difference_in_changes_between_members_as_percent_of_their_mean_size": 36.6}, "ωB97M-V against r²SCAN+rVV10": {"on_each_member's_sign": {"agree": 4, "disagree": 0}, "on_each_pair's_order": {"agree": 6, "disagree": 0}, "mean_difference": 0.015, "mean_absolute_difference_as_percent_of_the_mean_size": 1.0, "mean_absolute_difference_in_changes_between_members_as_percent_of_their_mean_size": 9.5}, "RPBE against r²SCAN+rVV10": {"on_each_member's_sign": {"agree": 4, "disagree": 0}, "on_each_pair's_order": {"agree": 3, "disagree": 3}, "mean_difference": -2.93, "mean_absolute_difference_as_percent_of_the_mean_size": 76.8, "mean_absolute_difference_in_changes_between_members_as_percent_of_their_mean_size": 119.6}}}, {"quantity": "the energy of the whole removal from this site, in eV", "methods_and_checks": ["A model of a step in thermal atomic layer etching. Materials and reagents are varied systematically, so this pair needn't be a known or workable etch. Each value is the energy of its equation's right side less the left, so a large positive one is a very unfavourable step. What isn't in square brackets is a gas. Each gas is the one written molecule, though some would condense or form dimers, as those of Al and Ga do strongly. Plane-wave PAW DFT, with no zero-point terms. Learned potentials proposed the structures, r²SCAN+rVV10 converged them, and any other method is a single point on those. RPBE has no dispersion term, so can put a state that dispersion binds, as it does a large adsorbed molecule, far too high. This sort missed our check against the temperatures at which chlorosilanes and TiCl₄ begin to etch fluoride powders, which tests only an order. Over 17 cases, the energy of an atom's whole removal from one flat face in r²SCAN+rVV10 put 28 of 38 like pairs (74%) in the measured order, where the mark was 75% and chance gives 50%. Those cases rest on seven slabs, and no other ligand or sort of surface was tested. With two or more ligands on the atom, one search alone can miss a far lower form. "], "members": [{"member": "HfF₄(-111)", "note": "[surface] + 3 CH₃OH → [vacancy] + HfF(OCH₃)₃ + 3 HF. This slab ends otherwise than ZrF₄'s of the same face, with two terminal F on the site for one, so their difference isn't the element's.", "r²SCAN+rVV10": 4.27, "HSE06-D3(BJ)": 3.97, "rev-vdW-DF2": 3.58, "RPBE": 2.64, "ωB97M-V": 4.18}, {"member": "HfF₄(100)", "note": "[surface] + 3 CH₃OH → [vacancy] + HfF(OCH₃)₃ + 3 HF.", "r²SCAN+rVV10": 4.96, "HSE06-D3(BJ)": 4.41, "rev-vdW-DF2": 3.93, "RPBE": 2.28, "ωB97M-V": 4.92}, {"member": "HfF₄(100) with one added HfF₄ unit", "note": "[surface] + 3 CH₃OH → [vacancy] + HfF(OCH₃)₃ + 3 HF. It starts from a rebuilt surface, 0.09 eV below the prepared one in r²SCAN+rVV10, in which the Hf atom has 6 F as neighbours. HSE06-D3(BJ), rev-vdW-DF2 and above all RPBE put the prepared surface below the rebuilt one, which shifts their values wherever only one side is rebuilt.", "r²SCAN+rVV10": 3.52, "HSE06-D3(BJ)": 2.78, "rev-vdW-DF2": 2.5, "ωB97M-V": 3.5}, {"member": "amorphous HfF₄", "note": "[surface] + 3 CH₃OH → [vacancy] + HfF(OCH₃)₃ + 3 HF. Its own record lists a doubt.", "r²SCAN+rVV10": 4.31, "HSE06-D3(BJ)": 3.9, "rev-vdW-DF2": 3.46, "RPBE": 2.19, "ωB97M-V": 4.29}]}, {"quantity": "the energy to take up the last ligand from another reagent, in eV", "methods_and_checks": ["A model of a step in thermal atomic layer etching. Materials and reagents are varied systematically, so this pair needn't be a known or workable etch. Each value is the energy of its equation's right side less the left, so a large positive one is a very unfavourable step. What isn't in square brackets is a gas. Each gas is the one written molecule, though some would condense or form dimers, as those of Al and Ga do strongly. Plane-wave PAW DFT, with no zero-point terms. Learned potentials proposed the structures, r²SCAN+rVV10 converged them, and any other method is a single point on those. RPBE has no dispersion term, so can put a state that dispersion binds, as it does a large adsorbed molecule, far too high. This sort missed our check against the temperatures at which chlorosilanes and TiCl₄ begin to etch fluoride powders, which tests only an order. Over 17 cases, the energy of an atom's whole removal from one flat face in r²SCAN+rVV10 put 28 of 38 like pairs (74%) in the measured order, where the mark was 75% and chance gives 50%. Those cases rest on seven slabs, and no other ligand or sort of surface was tested. With two or more ligands on the atom, one search alone can miss a far lower form. "], "members": [{"member": "HfF₄(-111)", "note": "[Hf with 2 OCH₃] + Si(CH₃)₃(OCH₃) → [Hf with 3 OCH₃] + SiF(CH₃)₃. This slab ends otherwise than ZrF₄'s of the same face, with two terminal F on the site for one, so their difference isn't the element's.", "r²SCAN+rVV10": -0.26, "HSE06-D3(BJ)": -0.28, "rev-vdW-DF2": -0.24, "RPBE": -0.17, "ωB97M-V": -0.24}, {"member": "HfF₄(100)", "note": "[Hf with 2 OCH₃] + Si(CH₃)₃(OCH₃) → [Hf with 3 OCH₃] + SiF(CH₃)₃. By a learned potential, the surface with 3 OCH₃ on its Hf atom and 3 F fewer is metastable by about 0.3 eV.", "r²SCAN+rVV10": -0.13, "HSE06-D3(BJ)": -0.07, "rev-vdW-DF2": -0.07, "RPBE": 0.32, "ωB97M-V": -0.14}, {"member": "HfF₄(100) with one added HfF₄ unit", "note": "[Hf with 2 OCH₃] + Si(CH₃)₃(OCH₃) → [Hf with 3 OCH₃] + SiF(CH₃)₃. It starts from a rebuilt surface, 0.09 eV below the prepared one in r²SCAN+rVV10, in which the Hf atom has 6 F as neighbours. HSE06-D3(BJ), rev-vdW-DF2 and above all RPBE put the prepared surface below the rebuilt one, which shifts their values wherever only one side is rebuilt. With 3 OCH₃, the Hf atom has moved 2.9 Å from its place in the rebuilt surface.", "r²SCAN+rVV10": -0.45, "HSE06-D3(BJ)": -0.68, "rev-vdW-DF2": -0.73, "RPBE": -1.14, "ωB97M-V": -0.42}, {"member": "amorphous HfF₄", "note": "[Hf with 2 OCH₃] + Si(CH₃)₃(OCH₃) → [Hf with 3 OCH₃] + SiF(CH₃)₃. Its own record lists a doubt.", "r²SCAN+rVV10": -0.24, "HSE06-D3(BJ)": -0.27, "rev-vdW-DF2": -0.24, "RPBE": -0.1, "ωB97M-V": -0.23}], "agreement": {"margin": 0.03, "all methods but RPBE": {"on_each_member's_sign": {"agree": 4, "disagree": 0}, "on_each_pair's_order": {"agree": 5, "disagree": 0, "too_close_to_tell": 1}}, "all methods": {"on_each_member's_sign": {"agree": 3, "disagree": 1}, "on_each_pair's_order": {"agree": 5, "disagree": 0, "too_close_to_tell": 1}}, "HSE06-D3(BJ) against r²SCAN+rVV10": {"on_each_member's_sign": {"agree": 4, "disagree": 0}, "on_each_pair's_order": {"agree": 5, "disagree": 0, "too_close_to_tell": 1}, "mean_difference": -0.055, "mean_absolute_difference_as_percent_of_the_mean_size": 31.5, "mean_absolute_difference_in_changes_between_members_as_percent_of_their_mean_size": 89.8}, "rev-vdW-DF2 against r²SCAN+rVV10": {"on_each_member's_sign": {"agree": 4, "disagree": 0}, "on_each_pair's_order": {"agree": 5, "disagree": 0, "too_close_to_tell": 1}, "mean_difference": -0.05, "mean_absolute_difference_as_percent_of_the_mean_size": 33.3, "mean_absolute_difference_in_changes_between_members_as_percent_of_their_mean_size": 106.1}, "ωB97M-V against r²SCAN+rVV10": {"on_each_member's_sign": {"agree": 4, "disagree": 0}, "on_each_pair's_order": {"agree": 5, "disagree": 0, "too_close_to_tell": 1}, "mean_difference": 0.0125, "mean_absolute_difference_as_percent_of_the_mean_size": 6.5, "mean_absolute_difference_in_changes_between_members_as_percent_of_their_mean_size": 13.3}, "RPBE against r²SCAN+rVV10": {"on_each_member's_sign": {"agree": 3, "disagree": 1}, "on_each_pair's_order": {"agree": 5, "disagree": 0, "too_close_to_tell": 1}, "mean_difference": -0.0025, "mean_absolute_difference_as_percent_of_the_mean_size": 126.9, "mean_absolute_difference_in_changes_between_members_as_percent_of_their_mean_size": 354.1}}}, {"quantity": "the energy of the whole removal from this site by that reagent, in eV", "methods_and_checks": ["A model of a step in thermal atomic layer etching. Materials and reagents are varied systematically, so this pair needn't be a known or workable etch. Each value is the energy of its equation's right side less the left, so a large positive one is a very unfavourable step. What isn't in square brackets is a gas. Each gas is the one written molecule, though some would condense or form dimers, as those of Al and Ga do strongly. Plane-wave PAW DFT, with no zero-point terms. Learned potentials proposed the structures, r²SCAN+rVV10 converged them, and any other method is a single point on those. RPBE has no dispersion term, so can put a state that dispersion binds, as it does a large adsorbed molecule, far too high. This sort missed our check against the temperatures at which chlorosilanes and TiCl₄ begin to etch fluoride powders, which tests only an order. Over 17 cases, the energy of an atom's whole removal from one flat face in r²SCAN+rVV10 put 28 of 38 like pairs (74%) in the measured order, where the mark was 75% and chance gives 50%. Those cases rest on seven slabs, and no other ligand or sort of surface was tested. With two or more ligands on the atom, one search alone can miss a far lower form. "], "members": [{"member": "HfF₄(-111)", "note": "[surface] + 3 Si(CH₃)₃(OCH₃) → [vacancy] + HfF(OCH₃)₃ + 3 SiF(CH₃)₃. This slab ends otherwise than ZrF₄'s of the same face, with two terminal F on the site for one, so their difference isn't the element's.", "r²SCAN+rVV10": 2.64, "HSE06-D3(BJ)": 2.45, "rev-vdW-DF2": 2.07, "RPBE": 0.79, "ωB97M-V": 2.64}, {"member": "HfF₄(100)", "note": "[surface] + 3 Si(CH₃)₃(OCH₃) → [vacancy] + HfF(OCH₃)₃ + 3 SiF(CH₃)₃.", "r²SCAN+rVV10": 3.32, "HSE06-D3(BJ)": 2.88, "rev-vdW-DF2": 2.42, "RPBE": 0.44, "ωB97M-V": 3.37}, {"member": "HfF₄(100) with one added HfF₄ unit", "note": "[surface] + 3 Si(CH₃)₃(OCH₃) → [vacancy] + HfF(OCH₃)₃ + 3 SiF(CH₃)₃. It starts from a rebuilt surface, 0.09 eV below the prepared one in r²SCAN+rVV10, in which the Hf atom has 6 F as neighbours. HSE06-D3(BJ), rev-vdW-DF2 and above all RPBE put the prepared surface below the rebuilt one, which shifts their values wherever only one side is rebuilt.", "r²SCAN+rVV10": 1.89, "HSE06-D3(BJ)": 1.26, "ωB97M-V": 1.95}, {"member": "amorphous HfF₄", "note": "[surface] + 3 Si(CH₃)₃(OCH₃) → [vacancy] + HfF(OCH₃)₃ + 3 SiF(CH₃)₃. Its own record lists a doubt.", "r²SCAN+rVV10": 2.67, "HSE06-D3(BJ)": 2.38, "rev-vdW-DF2": 1.95, "ωB97M-V": 2.74}]}]}